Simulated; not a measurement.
{"formula": "Sr4CaO5", "space_group": "I4/m", "property": "point defect", "of": {"defect": "Li on Ca's site"}, "method": {"name": "r²SCAN supercell at one k-point, searched from several starting structures in PBEsol, corrected for its size, and set against HSE06's band edges", "program": "VASP 6.6.1, with our DFT code for the band edges and the permittivity, and pydefect 0.10.1 for the correction", "known_error": "Twenty-four acceptors' levels were 0.26 eV from measured ones on average, and mostly too deep, and localised holes were up to 0.8 eV too deep; formation energies were 0.5 eV off for Schottky and Frenkel pairs, nearly all in halides, and a like calculation of neutral oxygen vacancies was 0.8 eV off."}, "notes": ["Charges from +1 to −1 were calculated, in a supercell of 50 atoms whose images lie 9.5 Å apart. There, at one mean-value k-point, away from Γ, VASP relaxed ten defect structures with PBEsol, and then, with r²SCAN, the best at each charge that the defect held. A relaxation stops, often at its first step in the second functional, once it is predicted to gain under 4 meV more in the first or 8 meV in the second, and that gain is counted. One that runs out of steps may have up to 50 meV left. The size correction (after Kumagai and Oba) uses a static permittivity of 18 to 23 by axis.", "The remaining notes are on the crystal's structure and ground state.", "The gap in r²SCAN is typically 20 to 30% too narrow, by our tests."], "caution": "Some of these results are doubtful; see the notes after them.", "structure": {"cell": {"a": 8.044, "c": 5.101}, "sites": [["Sr", "8h", 0.2021, 0.3995, 0], ["Ca", "2a", 0, 0, 0], ["O", "2b", 0, 0, 0.5], ["O", "8h", 0.0952, 0.7102, 0]], "relaxed_in": "r²SCAN", "starting_structure": "a calculated one from the Alexandria database"}, "values": {"host_band_gap_eV": 4.89, "stable_charges": [0, -1], "further_charges_may_be_stable": true, "transition_levels": [{"charges": "0/-1", "above_valence_band_eV": 0.88, "below_conduction_band_eV": 4.01, "kind": "hole localised at the defect"}], "formation_energy_with_fermi_level_at_valence_band_top_eV": {"+1": 1.68, "0": 1.63, "-1": 2.5}, "formation_energy_with_fermi_level_in_mid_gap_eV": 0.06, "growth_for_these_energies": {"favours_the_defect": "most", "chemical_potentials_from_elements_at_0_K_eV": {"Li": -2.42, "Ca": -5.34}, "in_equilibrium_with": ["the phases into which the crystal would decompose, in its place", "O₂ gas at 1000 K and 1 bar", "solid CaO from the Materials Project", "solid Li₂O from the Materials Project"]}, "unpaired_electrons": {"0": 1, "-1": 0}, "capture_of_a_carrier": {"charge_before": 0, "captures": "electron", "zero_phonon_line_eV": 4.01, "relaxation_energy_eV": 0.87, "mean_phonon_energy_meV": 43, "huang_rhys_factor": 20.2, "classical_barrier_to_nonradiative_capture_eV": 2.84, "emission_peak_if_radiative_eV": 3.14, "emission_width_at_300_K_eV": 0.55}}, "ground_state": {"method": "r²SCAN", "program": "our DFT code", "energy_above_hull_meV_per_atom": 20, "magnetic_order": "none"}, "notes_on_the_results": {"notes": ["Aligned by the mean electrostatic potential, HSE06's valence-band top lies 0.74 eV below r²SCAN's, and its conduction-band bottom 0.32 eV above r²SCAN's, whose gap is 3.83 eV with the supercell's settings. Unless it is said below, a deep level stays put while those edges move, so its depth changes by that edge's shift.", "At the level (0/−1) the hole is localised on a single O (one with 1 Li and 5 Sr neighbours). Its energy is taken from the orbital that it empties, in the distorted cell with that orbital filled, since r²SCAN would spread it out, and moves with the valence-band top from r²SCAN to HSE06. It isn't known whether the defect can turn positive, since no starting structure put a second hole into the first one's distortion.", "At a charge of −1, it has 3 O at 2.18 to 2.23 Å, where Ca had 6 O at 2.45 to 2.55 Å (of which 3 O are now 3.05 to 3.27 Å away), and lies 0.6 Å off the site. At a charge of 0 the defect has the localised hole. 78% of its orbital is on one O. The O's bond to Li, of 2.18 Å, lengthens by 1.03 Å, and its 5 bonds to Sr, of 2.52 to 2.62 Å, change by between −0.11 and +0.09 Å. The O moves 0.34 Å relative to those neighbours.", "At a charge of +1 it or the atoms near it can rearrange, but the best such structure that was found misses being stable by 0.05 eV where it comes nearest: it has 4 O at 2.00 to 2.27 Å, where Ca had 6 O at 2.45 to 2.55 Å (of which 2 O are now 2.84 to 2.96 Å away), and lies 0.4 Å off the site, and 2 O atoms have moved 1.0 Å towards the defect's site, and two O have formed a bond of 1.54 Å.", "These energies put the crystal 20 meV per atom above its competing phases of other formulas, which is within the functional's error, so it is taken as level with them, which narrows the chemical potentials' range or fixes them.", "At a charge of 0 the defect can capture an electron from the conduction-band bottom, which frees 4.01 eV. The atoms then move, by 3.7 amu^½ Å in mass-weighted distance, and give 0.87 eV to phonons, so the emission peaks at 3.14 eV. Of that relaxation, 0.44 eV is the correction for the cell's size, mostly for the ions' polarisation beyond it. The motion and its forces are only those within the cell. By the forces that set off that motion, the phonons' mean energy is 43 meV, and so the Huang–Rhys factor is 20. That makes the band 0.45 eV wide at half its height in the cold, and 0.55 eV at 300 K. The two states' parabolas cross 2.8 eV up, which is the classical barrier to capture without light. Any error in HSE06's gap passes into these energies. Stiff modes rule the phonons' mean energy, so the Huang–Rhys factor is a lower bound. In our tests in GaN, this method's emission peaks were 0.15 to 0.9 eV too low.", "By this method a hole also traps itself in the perfect crystal, by 0.42 eV, so no more than the rest of its depth binds it to the defect.", "O₂ is taken as no richer than at 1000 K and 1 bar, and all else is at 0 K. With the Fermi level less than 2.38 eV below the conduction-band bottom its energy is below zero, so it would form until it had pushed the Fermi level back.", "Only the nearest neighbours are listed, so longer bonds may be left out. HSE06 often makes so wide a gap too narrow, by a few tenths of an eV or, in the widest, by over 2 eV, so levels may lie further from one edge or both than is given, and one just inside the true gap may be missed. The edges' error also passes into the formation energies of charged states, and of those with a shallow or localised carrier."]}, "run_times": {"this_property": ["Our DFT code, r²SCAN single point (10 atoms, 48 k-points): 6 s on 4 vCPUs (AMD EPYC).", "Our DFT code, HSE06 single point with band energies (10 atoms, 45 k-points, bands at 2 k-points): 27 s on 16 vCPUs (AMD EPYC).", "Our DFT code, r²SCAN single point with band energies (10 atoms, 6×6×6 k-mesh, bands at 4 k-points): 10 s on 4 vCPUs (AMD EPYC).", "Our DFT code, r²SCAN DFPT Γ-point phonons, permittivity and Born charges with their ground state (10 atoms, 48 k-points, further k-points of its own for the field's response): 15 s on 16 vCPUs (AMD EPYC).", "pydefect, finite-size charge corrections, 19 runs: 2 to 6 s each on 4 vCPUs (AMD EPYC), summing to 67 s.", "Its runs, timed or not, include those on the perfect crystal, and any on an element, but not those behind its hull of competing phases."]}}